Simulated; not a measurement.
{"formula": "C16H12Br2CuN2O2", "space_group": "P-1", "property": "refractive index and optical absorption", "method": {"name": "r²SCAN+rVV10 by independent particles, moved to HSE06's gap, without excitons, local fields, phonons or spin–orbit coupling", "program": "dft", "known_error": "We have no test on magnets, and in our tests on 54 other crystals with direct gaps over 1.2 eV, it missed the refractive index measured below the gap by 3% on average."}, "notes": ["In a magnet one shift for all transitions is crude, and those within an ion's own shell, which colour many such crystals, are missing. Local fields, which are strong in a molecule or a molecular ion, would lower the index most along its bonds, and can halve the birefringence, though they hardly changed a carbonate's.", "The onsets share the error of HSE06's gap. In our tests on nine magnetic oxides of copper, HSE06's gap was always wider than the measured one, by 1.4 eV on average.", "Coordinates of k are in the reciprocal axes of the conventional cell.", "The remaining notes are on the crystal's structure and ground state.", "Without a U, the gap in r²SCAN+rVV10 of a compound with moments on an open d shell can be several times too narrow.", "r²SCAN+rVV10 can choose the wrong magnetic order, or give one to a crystal that really has none."], "caution": "Some of these results are doubtful; see the notes after them.", "structure": {"cell": {"a": 8.154, "b": 9.574, "c": 10.942, "alpha": 116.96, "beta": 92.59, "gamma": 101.06}, "sites": [["N", "2i", 0.0927, 0.1787, 0.2138], ["N", "2i", 0.1905, 0.3615, 0.1017], ["H", "2i", 0.0687, 0.688, 0.4585], ["H", "2i", 0.1016, 0.1053, 0.3625], ["H", "2i", 0.1189, 0.0221, 0.5764], ["H", "2i", 0.2039, 0.8365, 0.3417], ["H", "2i", 0.2572, 0.4947, 0.3153], ["H", "2i", 0.3246, 0.2786, 0.35], ["H", "2i", 0.3299, 0.582, 0.8877], ["H", "2i", 0.3352, 0.1623, 0.1702], ["H", "2i", 0.3559, 0.5235, 0.065], ["H", "2i", 0.3793, 0.803, 0.1956], ["H", "2i", 0.4309, 0.4481, 0.226], ["H", "2i", 0.4721, 0.9111, 0.0418], ["Cu", "2i", 0.0155, 0.7978, 0.9341], ["C", "2i", 0.0118, 0.6612, 0.3566], ["C", "2i", 0.0176, 0.7142, 0.1573], ["C", "2i", 0.0228, 0.1071, 0.2798], ["C", "2i", 0.0877, 0.7439, 0.2905], ["C", "2i", 0.1403, 0.4034, 0.9037], ["C", "2i", 0.1382, 0.4577, 0.7088], ["C", "2i", 0.1522, 0.9722, 0.7474], ["C", "2i", 0.2085, 0.0369, 0.66], ["C", "2i", 0.2133, 0.4898, 0.8366], ["C", "2i", 0.2349, 0.4337, 0.0298], ["C", "2i", 0.267, 0.9897, 0.8591], ["C", "2i", 0.2738, 0.2499, 0.245], ["C", "2i", 0.2986, 0.4009, 0.228], ["C", "2i", 0.3737, 0.1175, 0.6804], ["C", "2i", 0.436, 0.0757, 0.8764], ["C", "2i", 0.4888, 0.1373, 0.7889], ["O", "2i", 0.0975, 0.7941, 0.1002], ["O", "2i", 0.2263, 0.9329, 0.9441], ["Br", "2i", 0.2434, 0.572, 0.6178], ["Br", "2i", 0.445, 0.1973, 0.5558]], "relaxed_in": "r²SCAN+rVV10", "starting_structure": "a measured one from the Crystallography Open Database"}, "values": {"refractive_index_at_long_wavelengths": 1.91, "electronic_permittivity": 3.66, "refractive_index_at_589_nm": 2.0, "refractive_index_at_589_nm_by_polarisation": {"at 44° from b": 1.6, "at 40° from a": 2.06, "at 30° from c": 2.27}, "birefringence_at_long_wavelengths": 0.587, "birefringence_at_589_nm": 0.672, "abbe_number": 13, "onset_of_direct_absorption_at_1_per_μm_eV": 3.22, "onset_above_band_gap_eV": 0.44, "onset_of_direct_absorption_at_10_per_μm_eV": 3.59, "direct_absorption_at_589_nm_per_μm": 0, "efficiency_of_an_ideal_solar_cell_0.5_μm_thick_by_direct_absorption_percent": 3.3}, "ground_state": {"method": "r²SCAN+rVV10", "program": "dft", "energy_above_hull_meV_per_atom": 308, "magnetic_order": "antiferromagnetic", "kind_of_order_is_decided_in_this_method": false}, "notes_on_the_results": {"notes": ["Every transition is moved up by 1.04 eV, which makes the least direct gap 2.78 eV, as in HSE06. That is also its band gap.", "The transition across r²SCAN+rVV10's least direct gap, at the zone-boundary point k = (0.5, 0, −0.5), is forbidden or nearly so: its Kane energy 2|p|²/m is under 0.01 eV. The first transition at that point whose mean Kane energy is 1 eV or more lies 2.07 eV higher.", "Direct absorption that is under 1 per μm, but can still matter in a thick piece, begins at the least direct gap of 2.78 eV.", "Some polarisation reaches 1 per μm at 2.78 eV, but from 2.81 to 3.10 eV none does, and only at 3.39 eV do they all. The first polarisation lies at 37° from a and the last at 36° from b, 81° apart. In between, the strongest absorption falls back to 0.07 per μm, at 3.01 eV.", "Up to 10 eV, the mean ε₂, smoothed by 0.1 eV, has 6 peaks, of which the lowest in energy and the most prominent are 3.0 at 3.8 eV, 6.4 at 5.1 eV, 3.7 at 5.7 eV and 2.5 at 6.4 eV.", "Sunlight (AM1.5G) offers 3.2 mA/cm² above the band gap of 2.78 eV, of which a film 500 nm thick on a mirror, with no reflection at its front, absorbs 1.5. With only the radiative loss of a perfect absorber with that gap, a film's efficiency would be 3.3%.", "A weaker band lies below the main absorption, and the onset at 1 per μm may be either's.", "The remaining notes are on the crystal's structure and ground state.", "The magnetic order is undecided, since the lowest states are too close to rank with confidence.", "The gap depends on the order: in r²SCAN+rVV10 and on the same k-points, another state, with a net moment of 1.0 μB per formula unit, has a gap that is 0.06 eV narrower."]}, "run_times": {"this_property": ["HSE06 single point with band energies (70 atoms, 12 k-points, bands at 7 k-points, spin-polarised): 88 s on 32 vCPUs (AMD EPYC).", "r²SCAN+rVV10 single point with independent-particle optics (70 atoms, 60 k-points, 306 bands, k·p interpolation between the k-points, spin-polarised): 3.8 min on 16 vCPUs (AMD EPYC).", "r²SCAN+rVV10 single point with independent-particle optics (70 atoms, 60 k-points, 1 k-point for the optics, 92 empty bands, spin-polarised): 3.9 min on 16 vCPUs (AMD EPYC).", "Together these used 2.8 vCPU-hours."]}}